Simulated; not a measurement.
{"formula": "HfNb3Mo2", "space_group": "P4/mmm", "property": "plasma frequency and Fermi velocity", "method": {"name": "r²SCAN", "program": "The DFT code and BoltzTraP2 26.3.1", "known_error": "In our tests on 28 metals, its plasma frequencies missed the measured ones by 13% in the median and were mostly too high, most of all in the magnets Fe and FeSn, at 1.7 and 2.6 times the measured."}, "notes": ["BoltzTraP2 interpolated the bands from 462 irreducible k-points. The sums over the Fermi surface are at 300 K, without spin–orbit coupling. The plasma frequency is Drude's, unscreened. All electrons are taken to have one mean free path λ, which isn't calculated. Correlations that make electrons heavier are left out."], "values": {"plasma_frequency_eV": 5.64, "rms_fermi_velocity_1e5_m_per_s": 4.48, "resistivity_times_mean_free_path_1e-16_ohm_m2": 7.72, "lowest_plasma_frequency_eV": 4.13, "highest_plasma_frequency_eV": 6.26, "resistivity_times_mean_free_path_along_best_axis_1e-16_ohm_m2": 6.24, "resistivity_times_mean_free_path_along_worst_axis_1e-16_ohm_m2": 14.7}, "structure": {"cell": {"a": 3.248, "c": 10.091}, "sites": [["Hf", "1a", 0, 0, 0], ["Nb", "1d", 0.5, 0.5, 0.5], ["Nb", "2h", 0.5, 0.5, 0.1898], ["Mo", "2g", 0, 0, 0.338]], "relaxed_in": "r²SCAN", "starting_structure": "a calculated one from the Alexandria database"}, "ground_state": {"method": "r²SCAN", "program": "dft", "energy_above_hull_meV_per_atom": 42, "magnetic_order": "none"}, "notes_on_the_results": {"notes": ["The plasma frequency is 6.26 eV in the ab plane and 4.13 along c, with a root mean square of 5.64. On their own k-mesh, these sums have 1.08 states per eV and atom at the Fermi level.", "The resistivity times λ is 6.24 × 10⁻¹⁶ Ω m² in the ab plane and 14.7 along c, with a harmonic mean of 7.72."]}, "run_times": {"this_property": ["r²SCAN single point with band energies, 4 runs (6 atoms, 432 k-points): from 15 s (bands at 84 k-points) to 29 s (bands at 320 k-points) on 4 vCPUs (AMD EPYC), summing to 91 s.", "r²SCAN single point with band energies (6 atoms, 432 k-points, bands at 462 k-points): 9 s on 16 vCPUs (AMD EPYC).", "BoltzTraP2, band interpolation and Boltzmann transport, 3 runs (6 atoms, 9 bands): from 8 s (84 irreducible k-points) to 10 s (462 irreducible k-points) on 4 vCPUs (AMD EPYC), summing to 27 s.", "Together these used 10 vCPU-minutes."]}}